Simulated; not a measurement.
{"series": "On YF₃(010), a compound of Al hands one CH₃ to one Y atom, and leaves with one of the surface's halogen atoms", "what_changes": "the ligands that stay", "about": "These values are gathered from the members' own records, and the series may have further members that aren't given here. A pair of members is compared in the methods that have both. The methods disagree on it if two put it in opposite orders, each by more than any stated margin, and it's otherwise too close to tell if one is within that margin. Signs are counted likewise. A percentage is null where the mean size is within the margin. Agreement between methods doesn't show that they're right.", "quantities": [{"quantity": "the barrier from the lowest earlier minimum on the surface to the saddle, in eV", "methods_and_checks": ["A model of a step in thermal atomic layer etching. Materials and reagents are varied systematically, so this pair needn't be a known or workable etch. A star marks what is bound to the surface. Each gas is the one written molecule, though some would condense or form dimers, as those of Al and Ga do strongly. Plane-wave PAW DFT on slabs in the DFT code, with no zero-point terms. A learned potential proposed the structures, r²SCAN+rVV10 converged them, and any other method is a single point on those. This sort missed our check against the temperatures at which chlorosilanes begin to exchange Cl for F on fluoride powders, which tests only an order. Over 14 cases, the path's highest point over the free reagent in r²SCAN+rVV10 put 16 of 22 like pairs (73%) in the measured order, where the mark was 75% and chance gives 50%. No other reagent or sort of surface was tested. Si(CH₃)₄, which doesn't react, lay above SiCl₄ on 5 of the 5 fluorides that have both values, where the mark was 5 of 6. No single step's measured barrier was found. RPBE has no dispersion term, so can put a state that dispersion binds, as it does a large adsorbed molecule, far too high. The methods' agreement is therefore also counted without it. A search with twice the effort and another seed led DFT to a highest saddle or a product over 0.1 eV lower in 8 of 28 repeated cases (by up to 1.19 eV), and to another sort of outcome in 3. On bare oxides alone, it found a lower one in 4 of 7. "], "members": [{"member": "Al(CH₃)₃", "note": "F* + Al(CH₃)₃ → CH₃* + AlF(CH₃)₂. Al goes to a bridging F of the same Y atom. The Al–F bond is already made at the path's start, and its forming may have a barrier. In r²SCAN+rVV10 this path's own products lie 0.8 eV above the saddle. No path was converged up to one of its minima, so a higher saddle may lie there. Its own record lists a doubt. Its saddle is very loose, or another motion's.", "r²SCAN+rVV10": 1.21, "HSE06-D3(BJ)": 1.2, "rev-vdW-DF2": 1.06, "RPBE": 0.87, "ωB97M-V": 1.18}, {"member": "AlCl(CH₃)₂", "note": "F* + AlCl(CH₃)₂ → CH₃* + AlFCl(CH₃). Al goes to a bridging F of the same Y atom. The Al–F bond is already made at the path's start, and its forming may have a barrier. In r²SCAN+rVV10 this path's own products lie 1.1 eV above the saddle.", "r²SCAN+rVV10": 1.46, "HSE06-D3(BJ)": 1.5, "rev-vdW-DF2": 1.47, "RPBE": 1.54, "ωB97M-V": 1.51}], "agreement": {"margin": 0.03, "all methods but RPBE": {"on_each_member's_sign": {"agree": 2, "disagree": 0}, "on_each_pair's_order": {"agree": 1, "disagree": 0}}, "all methods": {"on_each_member's_sign": {"agree": 2, "disagree": 0}, "on_each_pair's_order": {"agree": 1, "disagree": 0}}, "HSE06-D3(BJ) against r²SCAN+rVV10": {"on_each_member's_sign": {"agree": 2, "disagree": 0}, "on_each_pair's_order": {"agree": 1, "disagree": 0}, "mean_difference": 0.015, "mean_absolute_difference_as_percent_of_the_mean_size": 1.9, "mean_absolute_difference_in_changes_between_members_as_percent_of_their_mean_size": 20.0}, "rev-vdW-DF2 against r²SCAN+rVV10": {"on_each_member's_sign": {"agree": 2, "disagree": 0}, "on_each_pair's_order": {"agree": 1, "disagree": 0}, "mean_difference": -0.07, "mean_absolute_difference_as_percent_of_the_mean_size": 6.0, "mean_absolute_difference_in_changes_between_members_as_percent_of_their_mean_size": 64.0}, "ωB97M-V against r²SCAN+rVV10": {"on_each_member's_sign": {"agree": 2, "disagree": 0}, "on_each_pair's_order": {"agree": 1, "disagree": 0}, "mean_difference": 0.01, "mean_absolute_difference_as_percent_of_the_mean_size": 3.0, "mean_absolute_difference_in_changes_between_members_as_percent_of_their_mean_size": 32.0}, "RPBE against r²SCAN+rVV10": {"on_each_member's_sign": {"agree": 2, "disagree": 0}, "on_each_pair's_order": {"agree": 1, "disagree": 0}, "mean_difference": -0.13, "mean_absolute_difference_as_percent_of_the_mean_size": 15.7, "mean_absolute_difference_in_changes_between_members_as_percent_of_their_mean_size": 168.0}}}, {"quantity": "the largest rise on the whole way from the reactants to the products, any desorption included, in eV", "methods_and_checks": ["A model of a step in thermal atomic layer etching. Materials and reagents are varied systematically, so this pair needn't be a known or workable etch. A star marks what is bound to the surface. Each gas is the one written molecule, though some would condense or form dimers, as those of Al and Ga do strongly. Plane-wave PAW DFT on slabs in the DFT code, with no zero-point terms. A learned potential proposed the structures, r²SCAN+rVV10 converged them, and any other method is a single point on those. This sort missed our check against the temperatures at which chlorosilanes begin to exchange Cl for F on fluoride powders, which tests only an order. Over 14 cases, the path's highest point over the free reagent in r²SCAN+rVV10 put 16 of 22 like pairs (73%) in the measured order, where the mark was 75% and chance gives 50%. No other reagent or sort of surface was tested. Si(CH₃)₄, which doesn't react, lay above SiCl₄ on 5 of the 5 fluorides that have both values, where the mark was 5 of 6. No single step's measured barrier was found. RPBE has no dispersion term, so can put a state that dispersion binds, as it does a large adsorbed molecule, far too high. The methods' agreement is therefore also counted without it. A search with twice the effort and another seed led DFT to a highest saddle or a product over 0.1 eV lower in 8 of 28 repeated cases (by up to 1.19 eV), and to another sort of outcome in 3. On bare oxides alone, it found a lower one in 4 of 7. "], "members": [{"member": "Al(CH₃)₃", "note": "F* + Al(CH₃)₃ → CH₃* + AlF(CH₃)₂. Al goes to a bridging F of the same Y atom. The Al–F bond is already made at the path's start, and its forming may have a barrier. In r²SCAN+rVV10 this path's own products lie 0.8 eV above the saddle. No path was converged up to one of its minima, so a higher saddle may lie there. Its own record lists a doubt.", "r²SCAN+rVV10": 2.04, "HSE06-D3(BJ)": 1.99, "rev-vdW-DF2": 1.7, "RPBE": 0.93, "ωB97M-V": 2.0}, {"member": "AlCl(CH₃)₂", "note": "F* + AlCl(CH₃)₂ → CH₃* + AlFCl(CH₃). Al goes to a bridging F of the same Y atom. The Al–F bond is already made at the path's start, and its forming may have a barrier. In r²SCAN+rVV10 this path's own products lie 1.1 eV above the saddle.", "r²SCAN+rVV10": 2.54, "HSE06-D3(BJ)": 2.53, "rev-vdW-DF2": 2.22, "RPBE": 1.54, "ωB97M-V": 2.52}], "agreement": {"margin": 0.03, "all methods but RPBE": {"on_each_member's_sign": {"agree": 2, "disagree": 0}, "on_each_pair's_order": {"agree": 1, "disagree": 0}}, "all methods": {"on_each_member's_sign": {"agree": 2, "disagree": 0}, "on_each_pair's_order": {"agree": 1, "disagree": 0}}, "HSE06-D3(BJ) against r²SCAN+rVV10": {"on_each_member's_sign": {"agree": 2, "disagree": 0}, "on_each_pair's_order": {"agree": 1, "disagree": 0}, "mean_difference": -0.03, "mean_absolute_difference_as_percent_of_the_mean_size": 1.3, "mean_absolute_difference_in_changes_between_members_as_percent_of_their_mean_size": 8.0}, "rev-vdW-DF2 against r²SCAN+rVV10": {"on_each_member's_sign": {"agree": 2, "disagree": 0}, "on_each_pair's_order": {"agree": 1, "disagree": 0}, "mean_difference": -0.33, "mean_absolute_difference_as_percent_of_the_mean_size": 14.4, "mean_absolute_difference_in_changes_between_members_as_percent_of_their_mean_size": 4.0}, "ωB97M-V against r²SCAN+rVV10": {"on_each_member's_sign": {"agree": 2, "disagree": 0}, "on_each_pair's_order": {"agree": 1, "disagree": 0}, "mean_difference": -0.03, "mean_absolute_difference_as_percent_of_the_mean_size": 1.3, "mean_absolute_difference_in_changes_between_members_as_percent_of_their_mean_size": 4.0}, "RPBE against r²SCAN+rVV10": {"on_each_member's_sign": {"agree": 2, "disagree": 0}, "on_each_pair's_order": {"agree": 1, "disagree": 0}, "mean_difference": -1.05, "mean_absolute_difference_as_percent_of_the_mean_size": 46.1, "mean_absolute_difference_in_changes_between_members_as_percent_of_their_mean_size": 22.0}}}, {"quantity": "the saddle's energy from the gas, in eV", "methods_and_checks": ["A model of a step in thermal atomic layer etching. Materials and reagents are varied systematically, so this pair needn't be a known or workable etch. A star marks what is bound to the surface. Each gas is the one written molecule, though some would condense or form dimers, as those of Al and Ga do strongly. Plane-wave PAW DFT on slabs in the DFT code, with no zero-point terms. A learned potential proposed the structures, r²SCAN+rVV10 converged them, and any other method is a single point on those. This sort missed our check against the temperatures at which chlorosilanes begin to exchange Cl for F on fluoride powders, which tests only an order. Over 14 cases, the path's highest point over the free reagent in r²SCAN+rVV10 put 16 of 22 like pairs (73%) in the measured order, where the mark was 75% and chance gives 50%. No other reagent or sort of surface was tested. Si(CH₃)₄, which doesn't react, lay above SiCl₄ on 5 of the 5 fluorides that have both values, where the mark was 5 of 6. No single step's measured barrier was found. RPBE has no dispersion term, so can put a state that dispersion binds, as it does a large adsorbed molecule, far too high. The methods' agreement is therefore also counted without it. A search with twice the effort and another seed led DFT to a highest saddle or a product over 0.1 eV lower in 8 of 28 repeated cases (by up to 1.19 eV), and to another sort of outcome in 3. On bare oxides alone, it found a lower one in 4 of 7. "], "members": [{"member": "Al(CH₃)₃", "note": "F* + Al(CH₃)₃ → CH₃* + AlF(CH₃)₂. Al goes to a bridging F of the same Y atom. The Al–F bond is already made at the path's start, and its forming may have a barrier. In r²SCAN+rVV10 this path's own products lie 0.8 eV above the saddle. No path was converged up to one of its minima, so a higher saddle may lie there. Its own record lists a doubt. Its saddle is very loose, or another motion's.", "r²SCAN+rVV10": -0.04, "HSE06-D3(BJ)": -0.03, "rev-vdW-DF2": 0.12, "RPBE": 0.93, "ωB97M-V": -0.02}, {"member": "AlCl(CH₃)₂", "note": "F* + AlCl(CH₃)₂ → CH₃* + AlFCl(CH₃). Al goes to a bridging F of the same Y atom. The Al–F bond is already made at the path's start, and its forming may have a barrier. In r²SCAN+rVV10 this path's own products lie 1.1 eV above the saddle.", "r²SCAN+rVV10": -0.13, "HSE06-D3(BJ)": -0.1, "rev-vdW-DF2": 0.18, "RPBE": 1.2, "ωB97M-V": -0.05}], "agreement": {"margin": 0.03, "all methods but RPBE": {"on_each_member's_sign": {"agree": 0, "disagree": 2}, "on_each_pair's_order": {"agree": 0, "disagree": 1}}, "all methods": {"on_each_member's_sign": {"agree": 0, "disagree": 2}, "on_each_pair's_order": {"agree": 0, "disagree": 1}}, "HSE06-D3(BJ) against r²SCAN+rVV10": {"on_each_member's_sign": {"agree": 1, "disagree": 0, "too_close_to_tell": 1}, "on_each_pair's_order": {"agree": 1, "disagree": 0}, "mean_difference": 0.02, "mean_absolute_difference_as_percent_of_the_mean_size": 23.5, "mean_absolute_difference_in_changes_between_members_as_percent_of_their_mean_size": 22.2}, "rev-vdW-DF2 against r²SCAN+rVV10": {"on_each_member's_sign": {"agree": 0, "disagree": 2}, "on_each_pair's_order": {"agree": 0, "disagree": 1}, "mean_difference": 0.235, "mean_absolute_difference_as_percent_of_the_mean_size": 276.5, "mean_absolute_difference_in_changes_between_members_as_percent_of_their_mean_size": 166.7}, "ωB97M-V against r²SCAN+rVV10": {"on_each_member's_sign": {"agree": 1, "disagree": 0, "too_close_to_tell": 1}, "on_each_pair's_order": {"agree": 0, "disagree": 0, "too_close_to_tell": 1}, "mean_difference": 0.05, "mean_absolute_difference_as_percent_of_the_mean_size": 58.8, "mean_absolute_difference_in_changes_between_members_as_percent_of_their_mean_size": 66.7}, "RPBE against r²SCAN+rVV10": {"on_each_member's_sign": {"agree": 0, "disagree": 2}, "on_each_pair's_order": {"agree": 0, "disagree": 1}, "mean_difference": 1.15, "mean_absolute_difference_as_percent_of_the_mean_size": 1352.9, "mean_absolute_difference_in_changes_between_members_as_percent_of_their_mean_size": 400.0}}}, {"quantity": "the adsorption energy, in eV", "methods_and_checks": ["A model of a step in thermal atomic layer etching. Materials and reagents are varied systematically, so this pair needn't be a known or workable etch. A star marks what is bound to the surface. Each gas is the one written molecule, though some would condense or form dimers, as those of Al and Ga do strongly. Plane-wave PAW DFT on slabs in the DFT code, with no zero-point terms. A learned potential proposed the structures, r²SCAN+rVV10 converged them, and any other method is a single point on those. This sort missed our check against the temperatures at which chlorosilanes begin to exchange Cl for F on fluoride powders, which tests only an order. Over 14 cases, the path's highest point over the free reagent in r²SCAN+rVV10 put 16 of 22 like pairs (73%) in the measured order, where the mark was 75% and chance gives 50%. No other reagent or sort of surface was tested. Si(CH₃)₄, which doesn't react, lay above SiCl₄ on 5 of the 5 fluorides that have both values, where the mark was 5 of 6. No single step's measured barrier was found. RPBE has no dispersion term, so can put a state that dispersion binds, as it does a large adsorbed molecule, far too high. The methods' agreement is therefore also counted without it. A search with twice the effort and another seed led DFT to a highest saddle or a product over 0.1 eV lower in 8 of 28 repeated cases (by up to 1.19 eV), and to another sort of outcome in 3. On bare oxides alone, it found a lower one in 4 of 7. "], "members": [{"member": "Al(CH₃)₃", "note": "F* + Al(CH₃)₃ → CH₃* + AlF(CH₃)₂. The gas is bound as an adduct, by its Al to the surface's F. Its own record lists a doubt.", "r²SCAN+rVV10": -1.24, "HSE06-D3(BJ)": -1.23, "rev-vdW-DF2": -0.93, "RPBE": 0.07, "ωB97M-V": -1.2}, {"member": "AlCl(CH₃)₂", "note": "F* + AlCl(CH₃)₂ → CH₃* + AlFCl(CH₃). The gas is bound as an adduct, by its Al to the surface's F.", "r²SCAN+rVV10": -1.59, "HSE06-D3(BJ)": -1.6, "rev-vdW-DF2": -1.29, "RPBE": -0.35, "ωB97M-V": -1.56}], "agreement": {"margin": 0.03, "all methods but RPBE": {"on_each_member's_sign": {"agree": 2, "disagree": 0}, "on_each_pair's_order": {"agree": 1, "disagree": 0}}, "all methods": {"on_each_member's_sign": {"agree": 1, "disagree": 1}, "on_each_pair's_order": {"agree": 1, "disagree": 0}}, "HSE06-D3(BJ) against r²SCAN+rVV10": {"on_each_member's_sign": {"agree": 2, "disagree": 0}, "on_each_pair's_order": {"agree": 1, "disagree": 0}, "mean_difference": 0.0, "mean_absolute_difference_as_percent_of_the_mean_size": 0.7, "mean_absolute_difference_in_changes_between_members_as_percent_of_their_mean_size": 5.7}, "rev-vdW-DF2 against r²SCAN+rVV10": {"on_each_member's_sign": {"agree": 2, "disagree": 0}, "on_each_pair's_order": {"agree": 1, "disagree": 0}, "mean_difference": 0.305, "mean_absolute_difference_as_percent_of_the_mean_size": 21.6, "mean_absolute_difference_in_changes_between_members_as_percent_of_their_mean_size": 2.9}, "ωB97M-V against r²SCAN+rVV10": {"on_each_member's_sign": {"agree": 2, "disagree": 0}, "on_each_pair's_order": {"agree": 1, "disagree": 0}, "mean_difference": 0.035, "mean_absolute_difference_as_percent_of_the_mean_size": 2.5, "mean_absolute_difference_in_changes_between_members_as_percent_of_their_mean_size": 2.9}, "RPBE against r²SCAN+rVV10": {"on_each_member's_sign": {"agree": 1, "disagree": 1}, "on_each_pair's_order": {"agree": 1, "disagree": 0}, "mean_difference": 1.28, "mean_absolute_difference_as_percent_of_the_mean_size": 90.1, "mean_absolute_difference_in_changes_between_members_as_percent_of_their_mean_size": 20.0}}}, {"quantity": "the reaction energy, in eV", "methods_and_checks": ["A model of a step in thermal atomic layer etching. Materials and reagents are varied systematically, so this pair needn't be a known or workable etch. A star marks what is bound to the surface. Each gas is the one written molecule, though some would condense or form dimers, as those of Al and Ga do strongly. Plane-wave PAW DFT on slabs in the DFT code, with no zero-point terms. A learned potential proposed the structures, r²SCAN+rVV10 converged them, and any other method is a single point on those. This sort missed our check against the temperatures at which chlorosilanes begin to exchange Cl for F on fluoride powders, which tests only an order. Over 14 cases, the path's highest point over the free reagent in r²SCAN+rVV10 put 16 of 22 like pairs (73%) in the measured order, where the mark was 75% and chance gives 50%. No other reagent or sort of surface was tested. Si(CH₃)₄, which doesn't react, lay above SiCl₄ on 5 of the 5 fluorides that have both values, where the mark was 5 of 6. No single step's measured barrier was found. RPBE has no dispersion term, so can put a state that dispersion binds, as it does a large adsorbed molecule, far too high. The methods' agreement is therefore also counted without it. A search with twice the effort and another seed led DFT to a highest saddle or a product over 0.1 eV lower in 8 of 28 repeated cases (by up to 1.19 eV), and to another sort of outcome in 3. On bare oxides alone, it found a lower one in 4 of 7. "], "members": [{"member": "Al(CH₃)₃", "note": "F* + Al(CH₃)₃ → CH₃* + AlF(CH₃)₂. Its own record lists a doubt.", "r²SCAN+rVV10": 0.8, "HSE06-D3(BJ)": 0.77, "rev-vdW-DF2": 0.77, "RPBE": 0.9, "ωB97M-V": 0.8}, {"member": "AlCl(CH₃)₂", "note": "F* + AlCl(CH₃)₂ → CH₃* + AlFCl(CH₃).", "r²SCAN+rVV10": 0.95, "HSE06-D3(BJ)": 0.93, "rev-vdW-DF2": 0.93, "RPBE": 1.06, "ωB97M-V": 0.96}], "agreement": {"margin": 0.03, "all methods but RPBE": {"on_each_member's_sign": {"agree": 2, "disagree": 0}, "on_each_pair's_order": {"agree": 1, "disagree": 0}}, "all methods": {"on_each_member's_sign": {"agree": 2, "disagree": 0}, "on_each_pair's_order": {"agree": 1, "disagree": 0}}, "HSE06-D3(BJ) against r²SCAN+rVV10": {"on_each_member's_sign": {"agree": 2, "disagree": 0}, "on_each_pair's_order": {"agree": 1, "disagree": 0}, "mean_difference": -0.025, "mean_absolute_difference_as_percent_of_the_mean_size": 2.9, "mean_absolute_difference_in_changes_between_members_as_percent_of_their_mean_size": 6.7}, "rev-vdW-DF2 against r²SCAN+rVV10": {"on_each_member's_sign": {"agree": 2, "disagree": 0}, "on_each_pair's_order": {"agree": 1, "disagree": 0}, "mean_difference": -0.025, "mean_absolute_difference_as_percent_of_the_mean_size": 2.9, "mean_absolute_difference_in_changes_between_members_as_percent_of_their_mean_size": 6.7}, "ωB97M-V against r²SCAN+rVV10": {"on_each_member's_sign": {"agree": 2, "disagree": 0}, "on_each_pair's_order": {"agree": 1, "disagree": 0}, "mean_difference": 0.005, "mean_absolute_difference_as_percent_of_the_mean_size": 0.6, "mean_absolute_difference_in_changes_between_members_as_percent_of_their_mean_size": 6.7}, "RPBE against r²SCAN+rVV10": {"on_each_member's_sign": {"agree": 2, "disagree": 0}, "on_each_pair's_order": {"agree": 1, "disagree": 0}, "mean_difference": 0.105, "mean_absolute_difference_as_percent_of_the_mean_size": 12.0, "mean_absolute_difference_in_changes_between_members_as_percent_of_their_mean_size": 6.7}}}]}